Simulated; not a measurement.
{"formula": "Hg(NO3)(OH)", "space_group": "P2_1/c", "property": "point defect", "of": {"defect": "Co on Hg's site"}, "method": {"name": "r²SCAN+rVV10 supercell at one k-point, searched from several starting structures in PBEsol, corrected for its size, and set against HSE06's band edges", "program": "VASP 6.6.1, with our DFT code for the band edges and the permittivity, and pydefect 0.10.1 for the correction", "known_error": "Twenty-nine levels of Ti to Cu, nearly all in tetrahedral semiconductors, were 0.2 eV from measured ones on average, but both in gaps of over 3.5 eV were 0.8 too high; formation energies were 0.5 eV off for Schottky and Frenkel pairs, nearly all in halides, and a like calculation of neutral oxygen vacancies was 0.8 eV off."}, "notes": ["Charges from +3 to −1 were calculated, in a supercell of 84 atoms whose images lie 9.7 Å apart. There, at one mean-value k-point, away from Γ, VASP relaxed 28 defect structures with PBEsol, and then, with r²SCAN+rVV10, the best at each charge that the defect held. A relaxation stops, often at its first step in the second functional, once it is predicted to gain under 4 meV more in the first or 8 meV in the second, and that gain is counted. One that runs out of steps may have up to 50 meV left. The size correction (after Kumagai and Oba) uses a static permittivity of 6.5 to 9.4 by axis.", "Only the nearest neighbours are listed, so longer bonds may be left out.", "The remaining notes are on the crystal's structure and ground state.", "The gap in r²SCAN+rVV10 is typically 20 to 30% too narrow, by our tests."], "caution": "Some of these results are doubtful; see the notes after them.", "structure": {"cell": {"a": 6.517, "b": 7.163, "c": 7.621, "beta": 114.42}, "sites": [["Hg", "4e", 0.004, 0.1311, 0.2725], ["N", "4e", 0.4135, 0.159, 0.0811], ["H", "4e", 0.2754, 0.6358, 0.9502], ["O", "4e", 0.1095, 0.6305, 0.9024], ["O", "4e", 0.213, 0.1049, 0.0384], ["O", "4e", 0.4266, 0.5722, 0.2977], ["O", "4e", 0.4434, 0.2005, 0.4961]], "relaxed_in": "r²SCAN+rVV10", "starting_structure": "a calculated one from the Materials Project"}, "values": {"stable_charges": null, "transition_levels": null, "formation_energy_with_fermi_level_at_valence_band_top_eV": null, "formation_energy_with_fermi_level_in_mid_gap_eV": null}, "ground_state": {"method": "r²SCAN+rVV10", "program": "our DFT code", "energy_above_hull_meV_per_atom": 0, "magnetic_order": "none"}, "notes_on_the_results": {"notes": ["The band edges are HSE06's, by our DFT code, 3.8 eV apart. Aligned by the mean electrostatic potential, HSE06's valence-band top lies 0.87 eV below r²SCAN+rVV10's, and its conduction-band bottom 0.54 eV above r²SCAN+rVV10's, whose gap is 2.37 eV with the supercell's settings. These values leave out spin–orbit coupling, which narrows the ground state's gap by 0.03 eV. Unless it is said below, a deep level stays put while those edges move, so its depth changes by that edge's shift.", "The defect's levels aren't settled, since at a charge of +2 and −1 a run didn't finish or didn't settle, and at a charge of +3 the whole cell rearranged.", "The study goes on without counting those runs of the defect, so none of the numbers below is settled. As the Fermi level rises through the gap, the defect's charge goes from +2 to +1, then 0. (+2/+1) lies 0.43 eV above the valence-band top and 3.35 eV below the conduction-band bottom. (+1/0) lies 1.41 eV above the valence-band top and 2.38 eV below the conduction-band bottom.", "At a charge of +1, with four unpaired electrons and 77% of the atoms' spin on one Co, it has 6 O at 1.88 to 2.13 Å and 1 H at 2.41 Å, where Hg had 2 O at 2.10 Å and 1 H at 2.54 Å, and lies 0.6 Å off the site, and 2 O atoms have moved 0.8 to 1.0 Å towards the defect's site. At a charge of 0, with three unpaired electrons and 92% of the atoms' spin on one Co, it has 5 O at 1.96 to 2.32 Å and 1 H at 2.45 Å, where Hg had 2 O at 2.10 Å and 1 H at 2.54 Å, and lies 0.3 Å off the site, and one O atom has moved 0.8 Å towards the defect's site. At a charge of +2, with one unpaired electron and 58% of the atoms' spin on one Co, it has 6 O at 1.83 to 1.94 Å and 1 H at 2.36 Å, where Hg had 2 O at 2.10 Å and 1 H at 2.54 Å, and lies 0.7 Å off the site, and 3 O atoms have moved 1.0 to 1.3 Å towards the defect's site.", "Formation energy, not settled: 1.51 eV with the Fermi level in mid-gap (−0.33 eV at the valence-band top and 1.51 eV at the conduction-band bottom), with chemical potentials, counted from the elements at 0 K, of −3.31 eV for Co and −0.74 eV for Hg, in equilibrium with N₂ gas at 1000 K and 1 bar, solid H₂O from the Materials Project, solid HgO from the Materials Project and solid CoO₂H from the Materials Project. By these energies the crystal can't form from H₂, N₂ and O₂ at 1000 K and 1 bar (−0.71 eV for H, −1.03 eV for N and −1.10 eV for O), so the growth that needs the least of those gases is taken, whether or not it is the best. Where the energy is below zero, the defect would form until it had moved the Fermi level.", "At a charge of +1 the defect can capture an electron from the conduction-band bottom, which frees 2.38 eV. Its luminescence isn't settled, since its levels aren't, so these numbers are only for information. The atoms then move, by 5.3 amu^½ Å in mass-weighted distance, and give 0.74 eV to phonons, so the emission peaks at 1.63 eV. Of that relaxation, 0.33 eV is the correction for the cell's size, mostly for the ions' polarisation beyond it. The motion and its forces are only those within the cell. By the forces that set off that motion, the phonons' mean energy is 82 meV, and so the Huang–Rhys factor is 9.1. That makes the band 0.58 eV wide at half its height in the cold, and 0.61 eV at 300 K. The two states' parabolas cross 0.90 eV up, which is the classical barrier to capture without light. Any error in HSE06's gap passes into these energies.", "At a charge of +3, +2 and −1 at least one starting structure didn't settle, or rearranged the whole cell, and is left out. Where Co has a partly filled d or f shell, its levels are less sure, since r²SCAN misplaces such a shell. The spin isn't settled, since with two unpaired electrons the charge of +1 lies only about 0.01 eV higher than with four.", "These further numbers aren't settled. Another state at a charge of +3 isn't counted, since the whole cell rearranged. If it is counted, then by r²SCAN+rVV10's own states, at +3, +2, +1, 0 and −1, the uncounted state at a charge of +3 misses being stable by 1.04 eV."]}, "run_times": {"this_property": ["Our DFT code, r²SCAN single point (28 atoms, 36 k-points): 7 s on 4 vCPUs (AMD EPYC 9R45).", "Our DFT code, r²SCAN single point (28 atoms, 120 k-points): 10 s on 16 vCPUs (AMD EPYC).", "Our DFT code, r²SCAN single point with band energies, 2 runs (28 atoms, 36 k-points): 8 s (bands at 16 k-points) and 14 s (bands at 92 k-points) on 16 vCPUs (AMD EPYC).", "Our DFT code, HSE06 single point with band energies (28 atoms, 36 k-points, bands at 1 k-point): 3.2 min on 16 vCPUs (Intel Xeon).", "Our DFT code, r²SCAN single point with band energies (28 atoms, 60 k-points, bands at 4 k-points): 12 s on 16 vCPUs (Intel Xeon).", "Our DFT code, r²SCAN DFPT Γ-point phonons, permittivity and Born charges with their ground state (28 atoms, 48 k-points, further k-points of its own for the field's response): 1.9 min on 16 vCPUs (Intel Xeon).", "pydefect, finite-size charge corrections, 27 runs: 2 to 4 s each on 4 vCPUs, summing to 65 s.", "Its runs, timed or not, include those on the perfect crystal, and any on an element, but not those behind its hull of competing phases."]}}